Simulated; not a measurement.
{"formula": "Ti2Si2O7", "space_group": "C2/m", "property": "band gap", "method": {"name": "HSE06, without phonons or spin–orbit coupling", "program": "dft", "known_error": "In our tests on seven magnetic oxides of Ti or V, HSE06's gap was 0.9 to 2.2 eV wider than the measured one."}, "notes": ["Excitations within a partly filled d shell can absorb light far below this gap.", "Coordinates of k are in the reciprocal axes of the conventional cell.", "The remaining notes are on the crystal's structure and ground state.", "r²SCAN+U can choose the wrong magnetic order, or give one to a crystal that really has none.", "A U can give moments to a compound with one d electron that really has none, as it does the metal SrVO₃, and VO₂, whose ions really pair."], "structure": {"cell": {"a": 6.401, "b": 8.435, "c": 4.606, "beta": 101.97}, "sites": [["Ti", "4g", 0, 0.3106, 0], ["Si", "4i", 0.2282, 0, 0.4067], ["O", "2c", 0, 0, 0.5], ["O", "4i", 0.3957, 0, 0.7249], ["O", "8j", 0.2397, 0.1589, 0.2075]], "relaxed_in": "r²SCAN+U (U = 1.4 eV on Ti)", "starting_structure": "a calculated one from the Open Quantum Materials Database"}, "values": {"band_gap_eV": 3.16, "gap_type": "indirect", "valence_top_at": "zone-boundary point k = (0.5, 0.5, −0.5)", "conduction_bottom_at": "zone-boundary point k = (0, 1, 0.5)", "least_direct_gap_eV": 3.19, "least_direct_gap_at": "zone-boundary point k = (0, 1, 0.5)", "sizes_of_the_largest_moments_within_atomic_spheres_μB": {"Ti": 0.73}}, "ground_state": {"method": "r²SCAN+U", "program": "dft", "energy_above_hull_meV_per_atom": 3, "band_gap_eV": 2.05, "magnetic_order": "antiferromagnetic"}, "run_times": {"this_property": ["HSE06 single point with band energies (11 atoms, 75 k-points, bands at 6 k-points, spin-polarised): 35 s on 16 vCPUs (AMD EPYC)."]}}